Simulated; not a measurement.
{"formula": "ZnSc4N3", "space_group": "P6_3/mmc", "property": "Bader charges", "method": {"name": "r²SCAN, with Bader's analysis of the density", "program": "our DFT code", "known_error": "In our tests on over 100 crystals, our DFT code's and VASP's mean charges of an element differed by 0.01 e in the median, and by about 0.3 e at most, in perchlorates, where our DFT code's match a calculation with all the electrons."}, "notes": ["Sites are numbered by element in the order of the structure's list, and are given only where an element's atoms differ by 0.05 e or more.", "A Bader charge is not an oxidation state: in a salt it's usually smaller, and in an alloy it also counts how the atoms share the space.", "Our own script averages the atoms' charges, and gives any maximum of the density on a bond between two like atoms of a non-metal or metalloid to those atoms.", "Electrons between the atoms, as in an electride, count as an atom's unless the density has a maximum there."], "caution": "The crystal's structure or ground state is in some doubt; see the notes after the results.", "values": {"mean_charges_e": {"Zn": -1.18, "Sc": 1.74, "N": -1.92}, "charges_of_unlike_sites_e": {"Sc1": 1.65, "Sc2": 1.83}, "mean_basin_volumes_Å3": {"Zn": 26.8, "Sc": 9.8, "N": 14.3}}, "structure": {"cell": {"a": 3.19, "c": 24.659}, "sites": [["Zn", "2c", "1/3", "2/3", 0.25], ["Sc", "4e", 0, 0, 0.1547], ["Sc", "4f", "1/3", "2/3", 0.0514], ["N", "2a", 0, 0, 0], ["N", "4f", "1/3", "2/3", 0.6071]], "relaxed_in": "r²SCAN", "starting_structure": "a calculated one from the Open Quantum Materials Database"}, "ground_state": {"method": "r²SCAN", "program": "our DFT code", "energy_above_hull_meV_per_atom": 68, "magnetic_order": "ferromagnetic", "kind_of_order_is_decided_in_this_method": false}, "notes_on_the_results": {"notes": ["The remaining notes are on the crystal's structure and ground state.", "DFT often gives a metal weak moments that the real one lacks, so this one's may not be real."]}, "run_times": {"this_property": ["Our DFT code, r²SCAN single point with Bader charges (16 atoms, 512 k-points, spin-polarised): 27 s on 16 vCPUs (AMD EPYC)."]}}